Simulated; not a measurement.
{"formula": "K2MoOCl5", "space_group": "Pnma", "property": "magnetic ground state among collinear orders", "method": {"name": "r²SCAN+U+rVV10 (U = 2.7 eV on Mo)", "program": "dft", "known_error": "On oxides and halides with a U in our tests, it told rightly whether a magnet has a net moment or is an antiferromagnet in 158 of 184, missed measured ordered moments by 0.3 μB on average, and gave an order to 10 of 11 that really have none."}, "notes": ["The moments are spins alone, and a site's is that within a sphere whose radius is about 0.4 of its atom's shortest bond. That holds only a third to three quarters of a 4d or 5d ion's spin.", "A U can give moments to a compound with one d electron that really has none, as it does the metal SrVO₃, and VO₂, whose ions really pair."], "caution": "Some of these results are doubtful; see the notes after them.", "structure": {"cell": {"a": 13.173, "b": 9.821, "c": 6.765}, "sites": [["K", "8d", 0.1432, 0.0019, 0.1749], ["Mo", "4c", 0.4053, 0.25, 0.1733], ["O", "4c", 0.5034, 0.25, 0.0189], ["Cl", "4c", 0.2487, 0.25, 0.4078], ["Cl", "4c", 0.2753, 0.25, 0.923], ["Cl", "4c", 0.5003, 0.25, 0.4792], ["Cl", "8d", 0.1071, 0.5056, 0.6936]], "relaxed_in": "r²SCAN+U+rVV10 (U = 2.7 eV on Mo)", "starting_structure": "a measured one from the Crystallography Open Database"}, "values": {"magnetic_order": "antiferromagnetic", "kind_of_order_is_decided_in_this_method": true, "net_moment_μB_per_formula_unit": 0.0, "site_moments_μB": {"Mo": [0.42, -0.42], "O": [0.11, -0.11]}, "list_of_orders": [{"order": "the ground state's order (spins opposed in all of the Mo–Mo pairs at 5.99 Å, all at 6.67 Å and none at 6.76 Å)", "energy_meV_per_magnetic_atom": -1.4}, {"order": "spins opposed in all of the Mo–Mo pairs at 5.99 Å, none at 6.67 Å and none at 6.76 Å", "energy_meV_per_magnetic_atom": -1.4}, {"order": "spins opposed in none of the Mo–Mo pairs at 5.99 Å, half at 6.67 Å and all at 6.76 Å", "energy_meV_per_magnetic_atom": -1.3}, {"order": "spins opposed in half of the Mo–Mo pairs at 5.99 Å, all at 6.67 Å and none at 6.76 Å", "energy_meV_per_magnetic_atom": -0.7}, {"order": "parallel spins", "energy_meV_per_magnetic_atom": 0}]}, "ground_state": {"method": "r²SCAN+U+rVV10", "program": "dft", "energy_above_hull_meV_per_atom": 0}, "notes_on_the_results": {"notes": ["By their coarse meshes of k-points, the list's energies can be several meV off.", "Spins are opposed in all of the Mo–Mo pairs at 5.99 Å and in all at 6.67 Å. The spins form (100) layers 2.5 to 4.1 Å apart, two up and two down.", "This is the lowest state found from 13 collinear starts. The list's distances and energies, per Mo, are from rougher runs with fewer k-points, on the structure relaxed from parallel spins. With the full k-points, and relaxed only where that promised a gain, this state lies 1.4 meV per Mo below parallel spins. The list leaves out further states, from −0.7 up.", "The electrons with a U may settle in several states, and this is the lowest that a search found in this cell.", "The gap in r²SCAN+U+rVV10 may be too narrow, but a U on Mo or W can also open a gap in a crystal that is really a metal."]}}